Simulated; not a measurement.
{"series": "Ions by the loss of Cl from MOCl, in the gas", "what_changes": "the central atom, M", "about": "These values are gathered from the members' own records, and the series may have further members that aren't given here. A pair of members is compared in the methods that have both. The methods disagree on it if two put it in opposite orders, each by more than any stated margin, and it's otherwise too close to tell if one is within that margin. Signs are counted likewise. A percentage is null where the mean size is within the margin. Agreement between methods doesn't show that they're right.", "quantities": [{"quantity": "the threshold at 0 K of dissociative attachment, with the electron on what is lost, in eV", "methods_and_checks": ["A threshold is the least energy that an electron has to bring for the parts at rest, with no barrier or resonance calculated, and a negative one means that the step gives out energy. Single points in PySCF, in a triple-zeta basis with diffuse functions (quadruple zeta for CCSD(T)), on ωB97X-D3(BJ) structures, with a shared spin–orbit shift and, unless the value is vertical, zero-point energy. A member may never have been made. Each ion has the lowest form that any start reached. Other isomers weren't searched for, and may lie lower. Thresholds of attachment aren't checked against measurements."], "members": [{"member": "e⁻ + ScOCl → ScO + Cl⁻", "ωB97M-V": 1.26, "B2GP-PLYP-D3(BJ)": 1.2, "CCSD(T)": 1.23}, {"member": "e⁻ + YOCl → YO + Cl⁻", "ωB97M-V": 1.2, "PBE0-D3(BJ)": 1.13, "r²SCAN-D4": 1.18}, {"member": "e⁻ + LaOCl → LaO + Cl⁻", "ωB97M-V": 1.42, "PBE0-D3(BJ)": 1.36, "r²SCAN-D4": 1.41, "B2GP-PLYP-D3(BJ)": 1.38}, {"member": "e⁻ + LuOCl → LuO + Cl⁻", "PBE0-D3(BJ)": 0.84, "B2GP-PLYP-D3(BJ)": 0.84, "CCSD(T)": 0.88}, {"member": "e⁻ + TiOCl → TiO + Cl⁻", "ωB97M-V": 1.11, "r²SCAN-D4": 0.99, "B2GP-PLYP-D3(BJ)": 1.07, "CCSD(T)": 1.11}, {"member": "e⁻ + ZrOCl → ZrO + Cl⁻", "note": "The methods disagree on the spin of ZrO: the triplet is lower in PBE0-D3(BJ) and r²SCAN-D4, by up to 0.09 eV. The relaxed ZrO is taken as the singlet in every method. In ωB97M-V, ZrO is a mixture of spins (⟨S²⟩ is 0.49, against 0.00 for a pure singlet), and no energy is corrected for that.", "ωB97M-V": 1.23, "PBE0-D3(BJ)": 1.37, "r²SCAN-D4": 1.39, "B2GP-PLYP-D3(BJ)": 1.34, "CCSD(T)": 1.21}, {"member": "e⁻ + HfOCl → HfO + Cl⁻", "ωB97M-V": 0.59, "PBE0-D3(BJ)": 0.9, "r²SCAN-D4": 1.2, "B2GP-PLYP-D3(BJ)": 0.76, "CCSD(T)": 0.6}, {"member": "e⁻ + VOCl → VO + Cl⁻", "PBE0-D3(BJ)": 0.77, "r²SCAN-D4": 0.7}, {"member": "e⁻ + NbOCl → NbO + Cl⁻", "PBE0-D3(BJ)": 0.89, "r²SCAN-D4": 0.95}, {"member": "e⁻ + TaOCl → TaO + Cl⁻", "note": "The methods disagree on the spin of TaOCl: the triplet is lower in PBE0-D3(BJ), by up to 0.03 eV. The relaxed TaOCl is taken as the singlet in every method. In ωB97M-V, TaOCl is a mixture of spins (⟨S²⟩ is 0.64, against 0.00 for a pure singlet), and no energy is corrected for that. Its own record has more doubts."}, {"member": "e⁻ + CrOCl → CrO + Cl⁻", "note": "In the reference determinant of B2GP-PLYP-D3(BJ), CrOCl is a mixture of spins (⟨S²⟩ is 4.22, against 3.75 for a pure quartet), which makes B2GP-PLYP-D3(BJ) less sure. In the reference determinant of B2GP-PLYP-D3(BJ), CrO is a mixture of spins (⟨S²⟩ is 6.56, against 6.00 for a pure quintet), which makes B2GP-PLYP-D3(BJ) less sure.", "ωB97M-V": 0.76, "PBE0-D3(BJ)": 0.73}, {"member": "e⁻ + MoOCl → MoO + Cl⁻", "ωB97M-V": 1.15, "PBE0-D3(BJ)": 1.14, "r²SCAN-D4": 1.15, "B2GP-PLYP-D3(BJ)": 1.28, "CCSD(T)": 1.23}, {"member": "e⁻ + WOCl → WO + Cl⁻", "note": "The methods disagree on the spin of WO: the singlet is lower in r²SCAN-D4, by up to 0.03 eV. The relaxed WO is taken as the triplet in every method.", "ωB97M-V": 0.84, "PBE0-D3(BJ)": 1.2, "r²SCAN-D4": 1.4, "B2GP-PLYP-D3(BJ)": 0.96, "CCSD(T)": 0.84}, {"member": "e⁻ + MnOCl → MnO + Cl⁻", "note": "In ωB97M-V, MnOCl is a mixture of spins (⟨S²⟩ is 6.78, against 6.00 for a pure quintet), and no energy is corrected for that.", "ωB97M-V": 0.29, "PBE0-D3(BJ)": 0.2, "r²SCAN-D4": -0.05, "B2GP-PLYP-D3(BJ)": 0.46, "CCSD(T)": 0.19}, {"member": "e⁻ + ReOCl → ReO + Cl⁻", "note": "The methods disagree on the spin of ReO: the doublet is lower in r²SCAN-D4, by up to 0.04 eV. The relaxed ReO is taken as the quartet in every method. The methods disagree on the spin of ReO: the sextet is lower in PBE0-D3(BJ) and r²SCAN-D4, by up to 0.15 eV. The relaxed ReO is taken as the quartet in every method. Its own record has more doubts."}, {"member": "e⁻ + FeOCl → FeO + Cl⁻", "note": "The double hybrid lies 0.67 eV outside the other functionals' range for this value. Either side may be wrong, as where one determinant describes a species badly. The quartet of FeOCl lies too close to its sextet to be sure of its spin.", "ωB97M-V": 0.36, "PBE0-D3(BJ)": 0.47, "r²SCAN-D4": 0.46, "B2GP-PLYP-D3(BJ)": 1.15, "CCSD(T)": 0.67}, {"member": "e⁻ + RuOCl → RuO + Cl⁻", "note": "The methods disagree on the spin of RuOCl: the doublet is lower in ωB97M-V, by up to 0.06 eV. The relaxed RuOCl is taken as the quartet in every method.", "r²SCAN-D4": 0.15, "B2GP-PLYP-D3(BJ)": 0.08}, {"member": "e⁻ + OsOCl → OsO + Cl⁻", "note": "The methods disagree on the spin of OsO: the triplet is lower in B2GP-PLYP-D3(BJ), by up to 0.03 eV. The relaxed OsO is taken as the singlet in every method. The methods disagree on the spin of OsO: the quintet is lower in PBE0-D3(BJ) and r²SCAN-D4, by up to 0.13 eV. The relaxed OsO is taken as the singlet in every method. Its own record has more doubts."}, {"member": "e⁻ + CoOCl → CoO + Cl⁻", "note": "In the reference determinant of B2GP-PLYP-D3(BJ), CoO is a mixture of spins (⟨S²⟩ is 4.24, against 3.75 for a pure quartet), which makes B2GP-PLYP-D3(BJ) less sure.", "ωB97M-V": 0.37, "PBE0-D3(BJ)": 0.61, "r²SCAN-D4": 0.67, "B2GP-PLYP-D3(BJ)": 1.2, "CCSD(T)": 0.51}, {"member": "e⁻ + RhOCl → RhO + Cl⁻", "ωB97M-V": -0.37, "PBE0-D3(BJ)": -0.25, "B2GP-PLYP-D3(BJ)": -0.25, "CCSD(T)": -0.21}, {"member": "e⁻ + IrOCl → IrO + Cl⁻", "note": "The methods disagree on the spin of IrO: the doublet is lower in r²SCAN-D4, by up to 0.04 eV. The relaxed IrO is taken as the quartet in every method. ωB97M-V is 0.39 eV from CCSD(T) for this value, so the main value is unsure. Its own record has more doubts.", "ωB97M-V": 0.41, "PBE0-D3(BJ)": 0.47, "r²SCAN-D4": 0.75, "B2GP-PLYP-D3(BJ)": 0.75, "CCSD(T)": 0.8}, {"member": "e⁻ + NiOCl → NiO + Cl⁻", "note": "In the reference determinant of B2GP-PLYP-D3(BJ), NiO is a mixture of spins (⟨S²⟩ is 2.47, against 2.00 for a pure triplet), which makes B2GP-PLYP-D3(BJ) less sure.", "ωB97M-V": 0.0, "PBE0-D3(BJ)": 0.16, "r²SCAN-D4": 0.2, "B2GP-PLYP-D3(BJ)": 0.26, "CCSD(T)": 0.02}, {"member": "e⁻ + PdOCl → PdO + Cl⁻", "ωB97M-V": -0.73, "PBE0-D3(BJ)": -0.4, "r²SCAN-D4": -0.06, "B2GP-PLYP-D3(BJ)": -0.43, "CCSD(T)": -0.4}, {"member": "e⁻ + PtOCl → PtO + Cl⁻", "note": "The methods disagree on the spin of PtOCl: the quartet is lower in ωB97M-V, by up to 0.03 eV. The relaxed PtOCl is taken as the doublet in every method. In ωB97M-V, PtOCl is a mixture of spins (⟨S²⟩ is 0.93, against 0.75 for a pure doublet), and no energy is corrected for that.", "ωB97M-V": -0.25, "PBE0-D3(BJ)": -0.14, "r²SCAN-D4": -0.05, "B2GP-PLYP-D3(BJ)": -0.46, "CCSD(T)": -0.22}, {"member": "e⁻ + BOCl → BO + Cl⁻", "ωB97M-V": 1.68, "PBE0-D3(BJ)": 1.64, "r²SCAN-D4": 1.5, "B2GP-PLYP-D3(BJ)": 1.59, "CCSD(T)": 1.55}, {"member": "e⁻ + AlOCl → AlO + Cl⁻", "ωB97M-V": 0.78, "PBE0-D3(BJ)": 0.74, "r²SCAN-D4": 0.76, "B2GP-PLYP-D3(BJ)": 0.99}, {"member": "e⁻ + GaOCl → GaO + Cl⁻", "ωB97M-V": 0.03, "PBE0-D3(BJ)": 0.11, "r²SCAN-D4": 0.12, "B2GP-PLYP-D3(BJ)": 0.38, "CCSD(T)": 0.21}, {"member": "e⁻ + InOCl → InO + Cl⁻", "ωB97M-V": -0.49, "PBE0-D3(BJ)": -0.38, "r²SCAN-D4": -0.25, "B2GP-PLYP-D3(BJ)": -0.22, "CCSD(T)": -0.22}, {"member": "e⁻ + ClCO → CO + Cl⁻", "ωB97M-V": -3.29, "PBE0-D3(BJ)": -2.84, "r²SCAN-D4": -2.78, "B2GP-PLYP-D3(BJ)": -3.2, "CCSD(T)": -3.31}, {"member": "e⁻ + SiOCl → SiO + Cl⁻", "ωB97M-V": -1.82, "PBE0-D3(BJ)": -1.45, "r²SCAN-D4": -1.34, "B2GP-PLYP-D3(BJ)": -1.68, "CCSD(T)": -1.76}, {"member": "e⁻ + GeOCl → GeO + Cl⁻", "ωB97M-V": -2.2, "PBE0-D3(BJ)": -1.91, "r²SCAN-D4": -1.87, "B2GP-PLYP-D3(BJ)": -2.4, "CCSD(T)": -2.28}, {"member": "e⁻ + SnOCl → SnO + Cl⁻", "ωB97M-V": -1.57, "PBE0-D3(BJ)": -1.42, "r²SCAN-D4": -1.48, "B2GP-PLYP-D3(BJ)": -1.87, "CCSD(T)": -1.86}, {"member": "e⁻ + PbOCl → PbO + Cl⁻", "note": "ωB97M-V is 0.35 eV from CCSD(T) for this value, so the main value is unsure.", "ωB97M-V": -1.53, "PBE0-D3(BJ)": -1.4, "r²SCAN-D4": -1.47, "B2GP-PLYP-D3(BJ)": -1.89, "CCSD(T)": -1.88}, {"member": "e⁻ + ClNO → NO + Cl⁻", "ωB97M-V": -2.05, "PBE0-D3(BJ)": -1.85, "r²SCAN-D4": -1.67, "B2GP-PLYP-D3(BJ)": -2.04, "CCSD(T)": -1.99}, {"member": "e⁻ + POCl → PO + Cl⁻", "ωB97M-V": 0.24, "PBE0-D3(BJ)": 0.28, "r²SCAN-D4": 0.27, "B2GP-PLYP-D3(BJ)": 0.15, "CCSD(T)": 0.17}, {"member": "e⁻ + AsOCl → AsO + Cl⁻", "ωB97M-V": -0.15, "PBE0-D3(BJ)": -0.04, "r²SCAN-D4": -0.03, "B2GP-PLYP-D3(BJ)": -0.15, "CCSD(T)": -0.14}, {"member": "e⁻ + SbOCl → SbO + Cl⁻", "ωB97M-V": -0.19, "PBE0-D3(BJ)": -0.08, "r²SCAN-D4": -0.08, "B2GP-PLYP-D3(BJ)": -0.17, "CCSD(T)": -0.15}, {"member": "e⁻ + BiOCl → BiO + Cl⁻", "ωB97M-V": -0.72, "PBE0-D3(BJ)": -0.6, "r²SCAN-D4": -0.6, "B2GP-PLYP-D3(BJ)": -0.68, "CCSD(T)": -0.7}, {"member": "e⁻ + SOCl → SO + Cl⁻", "ωB97M-V": -1.21, "PBE0-D3(BJ)": -1.09, "r²SCAN-D4": -1.11, "B2GP-PLYP-D3(BJ)": -1.3}, {"member": "e⁻ + SeOCl → SeO + Cl⁻", "ωB97M-V": -1.3, "PBE0-D3(BJ)": -1.15, "r²SCAN-D4": -1.17, "B2GP-PLYP-D3(BJ)": -1.36, "CCSD(T)": -1.29}, {"member": "e⁻ + TeOCl → TeO + Cl⁻", "ωB97M-V": -1.03, "r²SCAN-D4": -0.95, "B2GP-PLYP-D3(BJ)": -1.11, "CCSD(T)": -1.01}]}, {"quantity": "the threshold at 0 K of dissociative ionisation, in eV", "methods_and_checks": ["A threshold is the least energy that an electron has to bring for the parts at rest, with no barrier or resonance calculated, and a negative one means that the step gives out energy. Single points in PySCF, in a triple-zeta basis with diffuse functions (quadruple zeta for CCSD(T)), on ωB97X-D3(BJ) structures, with a shared spin–orbit shift and, unless the value is vertical, zero-point energy. A member may never have been made. Each ion has the lowest form that any start reached. Other isomers weren't searched for, and may lie lower. The check that follows covers only the members that are marked as within it. On 16 measured thresholds of dissociative ionisation (of halomethanes, three hydrides and three carbonyls), ωB97M-V is off by a mean of 0.25 eV (2.1%), which passes the limit of 3% that was set beforehand, as do its trends."], "members": [{"member": "e⁻ + YOCl → YO⁺ + Cl + 2 e⁻", "ωB97M-V": 10.78, "PBE0-D3(BJ)": 10.77, "r²SCAN-D4": 10.81, "B2GP-PLYP-D3(BJ)": 10.79, "CCSD(T)": 10.74}, {"member": "e⁻ + LaOCl → LaO⁺ + Cl + 2 e⁻", "ωB97M-V": 10.12, "PBE0-D3(BJ)": 10.16, "r²SCAN-D4": 10.2, "B2GP-PLYP-D3(BJ)": 10.19, "CCSD(T)": 10.03}, {"member": "e⁻ + LuOCl → LuO⁺ + Cl + 2 e⁻", "ωB97M-V": 11.29, "PBE0-D3(BJ)": 11.24, "r²SCAN-D4": 11.36, "B2GP-PLYP-D3(BJ)": 11.17, "CCSD(T)": 11.12}, {"member": "e⁻ + TiOCl → TiO⁺ + Cl + 2 e⁻", "ωB97M-V": 11.47, "PBE0-D3(BJ)": 11.48, "r²SCAN-D4": 11.58, "B2GP-PLYP-D3(BJ)": 11.38, "CCSD(T)": 11.48}, {"member": "e⁻ + ZrOCl → ZrO⁺ + Cl + 2 e⁻", "ωB97M-V": 11.49, "PBE0-D3(BJ)": 11.59, "r²SCAN-D4": 11.73, "B2GP-PLYP-D3(BJ)": 11.61, "CCSD(T)": 11.62}, {"member": "e⁻ + HfOCl → HfO⁺ + Cl + 2 e⁻", "ωB97M-V": 12.16, "PBE0-D3(BJ)": 12.15, "r²SCAN-D4": 12.37, "B2GP-PLYP-D3(BJ)": 12.04, "CCSD(T)": 11.98}, {"member": "e⁻ + VOCl → VO⁺ + Cl + 2 e⁻", "ωB97M-V": 11.73, "PBE0-D3(BJ)": 11.75, "r²SCAN-D4": 11.88, "B2GP-PLYP-D3(BJ)": 11.65, "CCSD(T)": 11.73}, {"member": "e⁻ + NbOCl → NbO⁺ + Cl + 2 e⁻", "ωB97M-V": 11.54, "PBE0-D3(BJ)": 11.68, "r²SCAN-D4": 12.0, "B2GP-PLYP-D3(BJ)": 11.62, "CCSD(T)": 11.62}, {"member": "e⁻ + TaOCl → TaO⁺ + Cl + 2 e⁻", "note": "The methods disagree on the spin of TaOCl: the triplet is lower in PBE0-D3(BJ), by up to 0.03 eV. The relaxed TaOCl is taken as the singlet in every method. In ωB97M-V, TaOCl is a mixture of spins (⟨S²⟩ is 0.64, against 0.00 for a pure singlet), and no energy is corrected for that. Its own record has more doubts.", "ωB97M-V": 12.53, "PBE0-D3(BJ)": 12.41, "r²SCAN-D4": 12.54, "B2GP-PLYP-D3(BJ)": 12.34, "CCSD(T)": 12.34}, {"member": "e⁻ + CrOCl → CrO⁺ + Cl + 2 e⁻", "note": "In the reference determinant of B2GP-PLYP-D3(BJ), CrOCl is a mixture of spins (⟨S²⟩ is 4.22, against 3.75 for a pure quartet), which makes B2GP-PLYP-D3(BJ) less sure. In the reference determinant of CCSD(T), CrO⁺ is a mixture of spins (⟨S²⟩ is 4.21, against 3.75 for a pure quartet), which makes CCSD(T) and B2GP-PLYP-D3(BJ) less sure.", "ωB97M-V": 12.36, "PBE0-D3(BJ)": 12.48, "r²SCAN-D4": 12.82, "B2GP-PLYP-D3(BJ)": 12.66, "CCSD(T)": 12.61}, {"member": "e⁻ + MoOCl → MoO⁺ + Cl + 2 e⁻", "note": "The methods disagree on the spin of MoO⁺: the doublet is lower in ωB97M-V, by up to 0.10 eV. The relaxed MoO⁺ is taken as the quartet in every method.", "ωB97M-V": 12.27, "PBE0-D3(BJ)": 12.29, "r²SCAN-D4": 12.39, "B2GP-PLYP-D3(BJ)": 12.18, "CCSD(T)": 12.16}, {"member": "e⁻ + WOCl → WO⁺ + Cl + 2 e⁻", "ωB97M-V": 12.5, "PBE0-D3(BJ)": 12.45, "r²SCAN-D4": 12.55, "B2GP-PLYP-D3(BJ)": 12.35, "CCSD(T)": 12.32}, {"member": "e⁻ + MnOCl → MnO⁺ + Cl + 2 e⁻", "note": "In ωB97M-V, MnOCl is a mixture of spins (⟨S²⟩ is 6.78, against 6.00 for a pure quintet), and no energy is corrected for that. In ωB97M-V, MnO⁺ is a mixture of spins (⟨S²⟩ is 6.81, against 6.00 for a pure quintet), and no energy is corrected for that.", "ωB97M-V": 12.36, "PBE0-D3(BJ)": 12.35, "r²SCAN-D4": 12.49, "B2GP-PLYP-D3(BJ)": 12.29, "CCSD(T)": 12.38}, {"member": "e⁻ + ReOCl → ReO⁺ + Cl + 2 e⁻", "note": "The methods disagree on the spin of ReO⁺: the triplet is lower in B2GP-PLYP-D3(BJ), by up to 0.37 eV. The relaxed ReO⁺ is taken as the quintet in every method. The methods disagree on the spin of ReO⁺: the singlet is lower in B2GP-PLYP-D3(BJ), by up to 0.14 eV. The relaxed ReO⁺ is taken as the quintet in every method.", "ωB97M-V": 13.35, "PBE0-D3(BJ)": 13.16, "r²SCAN-D4": 13.31, "B2GP-PLYP-D3(BJ)": 13.58, "CCSD(T)": 13.13}, {"member": "e⁻ + FeOCl → FeO⁺ + Cl + 2 e⁻", "note": "The quartet of FeOCl lies too close to its sextet to be sure of its spin.", "ωB97M-V": 12.61, "PBE0-D3(BJ)": 12.62, "r²SCAN-D4": 12.73, "B2GP-PLYP-D3(BJ)": 12.55, "CCSD(T)": 12.65}, {"member": "e⁻ + RuOCl → RuO⁺ + Cl + 2 e⁻", "note": "The methods disagree on the spin of RuOCl: the doublet is lower in ωB97M-V, by up to 0.06 eV. The relaxed RuOCl is taken as the quartet in every method. The methods disagree on the spin of RuO⁺: the quartet is lower in PBE0-D3(BJ) and r²SCAN-D4, by up to 0.39 eV. The relaxed RuO⁺ is taken as the doublet in every method. Its own record has more doubts.", "ωB97M-V": 11.99, "PBE0-D3(BJ)": 12.41, "r²SCAN-D4": 12.86, "B2GP-PLYP-D3(BJ)": 12.03, "CCSD(T)": 12.14}, {"member": "e⁻ + OsOCl → OsO⁺ + Cl + 2 e⁻", "note": "The quartet of OsO⁺ lies too close to its sextet to be sure of its spin. The doublet of OsO⁺ lies too close to its sextet to be sure of its spin.", "ωB97M-V": 13.59, "PBE0-D3(BJ)": 13.35, "r²SCAN-D4": 13.54, "B2GP-PLYP-D3(BJ)": 13.6, "CCSD(T)": 13.45}, {"member": "e⁻ + CoOCl → CoO⁺ + Cl + 2 e⁻", "ωB97M-V": 12.65, "PBE0-D3(BJ)": 12.71, "r²SCAN-D4": 12.9, "B2GP-PLYP-D3(BJ)": 12.79, "CCSD(T)": 12.71}, {"member": "e⁻ + RhOCl → RhO⁺ + Cl + 2 e⁻", "ωB97M-V": 11.82, "PBE0-D3(BJ)": 12.01, "r²SCAN-D4": 12.32, "B2GP-PLYP-D3(BJ)": 11.94, "CCSD(T)": 11.95}, {"member": "e⁻ + IrOCl → IrO⁺ + Cl + 2 e⁻", "note": "CCSD(T) is unsure, since its triples move it by 0.67 eV for this value. In the reference determinant of CCSD(T), IrOCl is a mixture of spins (⟨S²⟩ is 0.26, against 0.00 for a pure singlet), which makes CCSD(T) less sure.", "ωB97M-V": 13.36, "PBE0-D3(BJ)": 13.27, "r²SCAN-D4": 13.46, "B2GP-PLYP-D3(BJ)": 13.72, "CCSD(T)": 13.59}, {"member": "e⁻ + NiOCl → NiO⁺ + Cl + 2 e⁻", "ωB97M-V": 12.67, "PBE0-D3(BJ)": 12.76, "r²SCAN-D4": 13.05, "B2GP-PLYP-D3(BJ)": 12.14, "CCSD(T)": 12.74}, {"member": "e⁻ + PdOCl → PdO⁺ + Cl + 2 e⁻", "ωB97M-V": 11.75, "PBE0-D3(BJ)": 11.97, "r²SCAN-D4": 12.26, "B2GP-PLYP-D3(BJ)": 12.08, "CCSD(T)": 11.92}, {"member": "e⁻ + PtOCl → PtO⁺ + Cl + 2 e⁻", "note": "The methods disagree on the spin of PtOCl: the quartet is lower in ωB97M-V, by up to 0.03 eV. The relaxed PtOCl is taken as the doublet in every method. In ωB97M-V, PtOCl is a mixture of spins (⟨S²⟩ is 0.93, against 0.75 for a pure doublet), and no energy is corrected for that.", "ωB97M-V": 12.97, "PBE0-D3(BJ)": 13.17, "r²SCAN-D4": 13.59, "B2GP-PLYP-D3(BJ)": 13.17, "CCSD(T)": 13.23}, {"member": "e⁻ + BOCl → BO⁺ + Cl + 2 e⁻", "ωB97M-V": 18.23, "PBE0-D3(BJ)": 18.39, "r²SCAN-D4": 18.36, "B2GP-PLYP-D3(BJ)": 18.15, "CCSD(T)": 18.09}, {"member": "e⁻ + GaOCl → GaO⁺ + Cl + 2 e⁻", "note": "ωB97M-V is 0.35 eV from CCSD(T) for this value, so the main value is unsure.", "ωB97M-V": 13.42, "PBE0-D3(BJ)": 13.41, "r²SCAN-D4": 13.65, "B2GP-PLYP-D3(BJ)": 13.72, "CCSD(T)": 13.77}, {"member": "e⁻ + InOCl → InO⁺ (as loosely held pieces) + Cl + 2 e⁻", "note": "InO⁺ has 1 stretched or broken In–O bond (2.92 Å). Without the long bond, its pieces are In (Hirshfeld charge +0.88) and O (Hirshfeld charge +0.12). So this value isn't comparable with an intact ion's. CCSD(T) is unsure, since its triples move it by 0.60 eV for this value.", "ωB97M-V": 12.01, "PBE0-D3(BJ)": 12.02, "r²SCAN-D4": 12.45, "B2GP-PLYP-D3(BJ)": 12.1, "CCSD(T)": 12.14}, {"member": "e⁻ + ClCO → CO⁺ + Cl + 2 e⁻", "ωB97M-V": 14.51, "PBE0-D3(BJ)": 14.65, "r²SCAN-D4": 14.62, "B2GP-PLYP-D3(BJ)": 14.34, "CCSD(T)": 14.21}, {"member": "e⁻ + SiOCl → SiO⁺ + Cl + 2 e⁻", "ωB97M-V": 13.26, "PBE0-D3(BJ)": 13.48, "r²SCAN-D4": 13.56, "B2GP-PLYP-D3(BJ)": 13.44, "CCSD(T)": 13.32}, {"member": "e⁻ + GeOCl → GeO⁺ + Cl + 2 e⁻", "ωB97M-V": 12.08, "PBE0-D3(BJ)": 12.31, "r²SCAN-D4": 12.58, "B2GP-PLYP-D3(BJ)": 12.1, "CCSD(T)": 12.31}, {"member": "e⁻ + SnOCl → SnO⁺ + Cl + 2 e⁻", "ωB97M-V": 11.45, "PBE0-D3(BJ)": 11.52, "r²SCAN-D4": 11.68, "B2GP-PLYP-D3(BJ)": 11.41, "CCSD(T)": 11.46}, {"member": "e⁻ + PbOCl → PbO⁺ + Cl + 2 e⁻", "ωB97M-V": 11.02, "PBE0-D3(BJ)": 11.08, "r²SCAN-D4": 11.21, "B2GP-PLYP-D3(BJ)": 11.0, "CCSD(T)": 10.99}, {"member": "e⁻ + ClNO → NO⁺ + Cl + 2 e⁻", "ωB97M-V": 10.89, "PBE0-D3(BJ)": 11.24, "r²SCAN-D4": 11.49, "B2GP-PLYP-D3(BJ)": 10.81, "CCSD(T)": 10.74}, {"member": "e⁻ + POCl → PO⁺ + Cl + 2 e⁻", "ωB97M-V": 12.12, "PBE0-D3(BJ)": 12.4, "r²SCAN-D4": 12.45, "B2GP-PLYP-D3(BJ)": 12.04, "CCSD(T)": 12.05}, {"member": "e⁻ + AsOCl → AsO⁺ + Cl + 2 e⁻", "ωB97M-V": 11.77, "PBE0-D3(BJ)": 11.97, "r²SCAN-D4": 12.05, "B2GP-PLYP-D3(BJ)": 11.63, "CCSD(T)": 11.65}, {"member": "e⁻ + SbOCl → SbO⁺ + Cl + 2 e⁻", "ωB97M-V": 11.53, "PBE0-D3(BJ)": 11.63, "r²SCAN-D4": 11.7, "B2GP-PLYP-D3(BJ)": 11.31, "CCSD(T)": 11.36}, {"member": "e⁻ + BiOCl → BiO⁺ + Cl + 2 e⁻", "ωB97M-V": 11.1, "PBE0-D3(BJ)": 11.19, "r²SCAN-D4": 11.25, "B2GP-PLYP-D3(BJ)": 10.86, "CCSD(T)": 10.86}, {"member": "e⁻ + SOCl → SO⁺ + Cl + 2 e⁻", "ωB97M-V": 12.67, "PBE0-D3(BJ)": 12.96, "r²SCAN-D4": 13.03, "B2GP-PLYP-D3(BJ)": 12.53, "CCSD(T)": 12.51}, {"member": "e⁻ + SeOCl → SeO⁺ + Cl + 2 e⁻", "ωB97M-V": 12.28, "PBE0-D3(BJ)": 12.52, "r²SCAN-D4": 12.58, "B2GP-PLYP-D3(BJ)": 12.03, "CCSD(T)": 12.1}, {"member": "e⁻ + TeOCl → TeO⁺ + Cl + 2 e⁻", "ωB97M-V": 11.89, "PBE0-D3(BJ)": 12.04, "r²SCAN-D4": 12.08, "B2GP-PLYP-D3(BJ)": 11.55, "CCSD(T)": 11.66}], "agreement": {"margin": 0.05, "all methods": {"on_each_member's_sign": {"agree": 39, "disagree": 0}, "on_each_pair's_order": {"agree": 630, "disagree": 61, "too_close_to_tell": 50}}, "PBE0-D3(BJ) against ωB97M-V": {"on_each_member's_sign": {"agree": 39, "disagree": 0}, "on_each_pair's_order": {"agree": 684, "disagree": 16, "too_close_to_tell": 41}, "mean_difference": 0.0885, "mean_absolute_difference_in_changes_between_members_as_percent_of_their_mean_size": 12.7}, "r²SCAN-D4 against ωB97M-V": {"on_each_member's_sign": {"agree": 39, "disagree": 0}, "on_each_pair's_order": {"agree": 670, "disagree": 30, "too_close_to_tell": 41}, "mean_difference": 0.254, "mean_absolute_difference_as_percent_of_the_mean_size": 2.1, "mean_absolute_difference_in_changes_between_members_as_percent_of_their_mean_size": 17.7}, "B2GP-PLYP-D3(BJ) against ωB97M-V": {"on_each_member's_sign": {"agree": 39, "disagree": 0}, "on_each_pair's_order": {"agree": 669, "disagree": 26, "too_close_to_tell": 46}, "mean_difference": -0.0179, "mean_absolute_difference_as_percent_of_the_mean_size": 1.2, "mean_absolute_difference_in_changes_between_members_as_percent_of_their_mean_size": 17.0}, "CCSD(T) against ωB97M-V": {"on_each_member's_sign": {"agree": 39, "disagree": 0}, "on_each_pair's_order": {"agree": 681, "disagree": 22, "too_close_to_tell": 38}, "mean_difference": -0.0187, "mean_absolute_difference_in_changes_between_members_as_percent_of_their_mean_size": 15.1}}}, {"quantity": "the threshold at 0 K of dissociative attachment, with the electron on what remains, in eV", "methods_and_checks": ["A threshold is the least energy that an electron has to bring for the parts at rest, with no barrier or resonance calculated, and a negative one means that the step gives out energy. Single points in PySCF, in a triple-zeta basis with diffuse functions (quadruple zeta for CCSD(T)), on ωB97X-D3(BJ) structures, with a shared spin–orbit shift and, unless the value is vertical, zero-point energy. A member may never have been made. Each ion has the lowest form that any start reached. Other isomers weren't searched for, and may lie lower. Thresholds of attachment aren't checked against measurements."], "members": [{"member": "e⁻ + YOCl → YO⁻ + Cl", "ωB97M-V": 3.47, "PBE0-D3(BJ)": 3.47, "r²SCAN-D4": 3.66, "B2GP-PLYP-D3(BJ)": 3.42, "CCSD(T)": 3.25}, {"member": "e⁻ + LaOCl → LaO⁻ + Cl", "ωB97M-V": 4.03, "PBE0-D3(BJ)": 3.98, "r²SCAN-D4": 4.19, "B2GP-PLYP-D3(BJ)": 3.95, "CCSD(T)": 3.77}, {"member": "e⁻ + LuOCl → LuO⁻ + Cl", "ωB97M-V": 2.87, "PBE0-D3(BJ)": 2.88, "r²SCAN-D4": 3.12, "B2GP-PLYP-D3(BJ)": 2.84, "CCSD(T)": 2.77}, {"member": "e⁻ + TiOCl → TiO⁻ + Cl", "ωB97M-V": 3.48, "PBE0-D3(BJ)": 3.48, "r²SCAN-D4": 3.62, "B2GP-PLYP-D3(BJ)": 3.48, "CCSD(T)": 3.31}, {"member": "e⁻ + ZrOCl → ZrO⁻ + Cl", "ωB97M-V": 3.69, "PBE0-D3(BJ)": 3.75, "r²SCAN-D4": 3.88, "B2GP-PLYP-D3(BJ)": 3.78, "CCSD(T)": 3.53}, {"member": "e⁻ + HfOCl → HfO⁻ + Cl", "ωB97M-V": 3.65, "PBE0-D3(BJ)": 3.71, "r²SCAN-D4": 3.79, "B2GP-PLYP-D3(BJ)": 3.8, "CCSD(T)": 3.54}, {"member": "e⁻ + VOCl → VO⁻ + Cl", "note": "In the reference determinant of CCSD(T), VO⁻ is a mixture of spins (⟨S²⟩ is 2.18, against 2.00 for a pure triplet), which makes CCSD(T) and B2GP-PLYP-D3(BJ) less sure.", "ωB97M-V": 3.39, "PBE0-D3(BJ)": 3.37, "r²SCAN-D4": 3.42, "B2GP-PLYP-D3(BJ)": 3.47, "CCSD(T)": 3.25}, {"member": "e⁻ + NbOCl → NbO⁻ + Cl", "note": "In the reference determinant of B2GP-PLYP-D3(BJ), NbO⁻ is a mixture of spins (⟨S²⟩ is 2.24, against 2.00 for a pure triplet), which makes B2GP-PLYP-D3(BJ) less sure.", "ωB97M-V": 3.41, "PBE0-D3(BJ)": 3.48, "r²SCAN-D4": 3.65, "B2GP-PLYP-D3(BJ)": 3.48, "CCSD(T)": 3.18}, {"member": "e⁻ + TaOCl → TaO⁻ + Cl", "note": "The methods disagree on the spin of TaOCl: the triplet is lower in PBE0-D3(BJ), by up to 0.03 eV. The relaxed TaOCl is taken as the singlet in every method. Its own record has more doubts.", "ωB97M-V": 3.53, "PBE0-D3(BJ)": 3.53, "r²SCAN-D4": 3.76, "B2GP-PLYP-D3(BJ)": 3.66, "CCSD(T)": 3.36}, {"member": "e⁻ + CrOCl → CrO⁻ + Cl", "note": "The methods disagree on the spin of CrO⁻: the quartet is lower in ωB97M-V, by up to 0.02 eV. The relaxed CrO⁻ is taken as the sextet in every method. In the reference determinant of B2GP-PLYP-D3(BJ), CrOCl is a mixture of spins (⟨S²⟩ is 4.22, against 3.75 for a pure quartet), which makes B2GP-PLYP-D3(BJ) less sure.", "ωB97M-V": 3.18, "PBE0-D3(BJ)": 3.1, "r²SCAN-D4": 3.15, "B2GP-PLYP-D3(BJ)": 2.96, "CCSD(T)": 3.35}, {"member": "e⁻ + MoOCl → MoO⁻ + Cl", "note": "The methods disagree on the spin of MoO⁻: the sextet is lower in PBE0-D3(BJ) and r²SCAN-D4, by up to 0.23 eV. The relaxed MoO⁻ is taken as the quartet in every method.", "ωB97M-V": 3.55, "PBE0-D3(BJ)": 3.74, "r²SCAN-D4": 3.84, "B2GP-PLYP-D3(BJ)": 3.74, "CCSD(T)": 3.51}, {"member": "e⁻ + WOCl → WO⁻ + Cl", "ωB97M-V": 3.44, "PBE0-D3(BJ)": 3.66, "r²SCAN-D4": 3.81, "B2GP-PLYP-D3(BJ)": 3.63, "CCSD(T)": 3.43}, {"member": "e⁻ + MnOCl → MnO⁻ + Cl", "note": "In ωB97M-V, MnOCl is a mixture of spins (⟨S²⟩ is 6.78, against 6.00 for a pure quintet), and no energy is corrected for that. In the reference determinant of CCSD(T), MnO⁻ is a mixture of spins (⟨S²⟩ is 6.64, against 6.00 for a pure quintet), which makes CCSD(T) and B2GP-PLYP-D3(BJ) less sure.", "ωB97M-V": 2.39, "PBE0-D3(BJ)": 2.55, "r²SCAN-D4": 2.44, "B2GP-PLYP-D3(BJ)": 2.4, "CCSD(T)": 2.35}, {"member": "e⁻ + ReOCl → ReO⁻ + Cl", "ωB97M-V": 3.12, "PBE0-D3(BJ)": 3.26, "r²SCAN-D4": 3.47, "B2GP-PLYP-D3(BJ)": 3.34, "CCSD(T)": 3.1}, {"member": "e⁻ + FeOCl → FeO⁻ + Cl", "note": "The quartet of FeOCl lies too close to its sextet to be sure of its spin. In ωB97M-V, FeO⁻ is a mixture of spins (⟨S²⟩ is 4.30, against 3.75 for a pure quartet), and no energy is corrected for that.", "ωB97M-V": 2.37, "PBE0-D3(BJ)": 2.61, "r²SCAN-D4": 2.65, "B2GP-PLYP-D3(BJ)": 2.77, "CCSD(T)": 2.68}, {"member": "e⁻ + RuOCl → RuO⁻ + Cl", "note": "The methods disagree on the spin of RuOCl: the doublet is lower in ωB97M-V, by up to 0.06 eV. The relaxed RuOCl is taken as the quartet in every method. In the reference determinant of B2GP-PLYP-D3(BJ), RuO⁻ is a mixture of spins (⟨S²⟩ is 4.10, against 3.75 for a pure quartet), which makes B2GP-PLYP-D3(BJ) less sure.", "ωB97M-V": 2.34, "PBE0-D3(BJ)": 2.43, "r²SCAN-D4": 2.46, "B2GP-PLYP-D3(BJ)": 2.41, "CCSD(T)": 2.16}, {"member": "e⁻ + OsOCl → OsO⁻ + Cl", "ωB97M-V": 2.56, "PBE0-D3(BJ)": 2.57, "r²SCAN-D4": 2.6, "B2GP-PLYP-D3(BJ)": 2.66, "CCSD(T)": 2.53}, {"member": "e⁻ + CoOCl → CoO⁻ + Cl", "note": "The triplet of CoO⁻ lies too close to its quintet to be sure of its spin.", "ωB97M-V": 2.44, "PBE0-D3(BJ)": 2.56, "r²SCAN-D4": 2.67, "B2GP-PLYP-D3(BJ)": 2.76, "CCSD(T)": 2.47}, {"member": "e⁻ + RhOCl → RhO⁻ + Cl", "note": "In the reference determinant of CCSD(T), RhO⁻ is a mixture of spins (⟨S²⟩ is 2.23, against 2.00 for a pure triplet), which makes CCSD(T) less sure.", "ωB97M-V": 2.02, "PBE0-D3(BJ)": 1.96, "r²SCAN-D4": 1.95, "B2GP-PLYP-D3(BJ)": 1.81, "CCSD(T)": 1.75}, {"member": "e⁻ + IrOCl → IrO⁻ + Cl", "note": "In the reference determinant of CCSD(T), IrOCl is a mixture of spins (⟨S²⟩ is 0.26, against 0.00 for a pure singlet), which makes CCSD(T) less sure.", "ωB97M-V": 2.11, "PBE0-D3(BJ)": 2.02, "r²SCAN-D4": 2.1, "B2GP-PLYP-D3(BJ)": 2.24, "CCSD(T)": 2.13}, {"member": "e⁻ + NiOCl → NiO⁻ + Cl", "note": "The doublet of NiO⁻ lies too close to its quartet to be sure of its spin.", "ωB97M-V": 2.21, "PBE0-D3(BJ)": 2.22, "r²SCAN-D4": 2.29, "B2GP-PLYP-D3(BJ)": 1.8, "CCSD(T)": 2.12}, {"member": "e⁻ + PdOCl → PdO⁻ + Cl", "note": "In the reference determinant of B2GP-PLYP-D3(BJ), PdO⁻ is a mixture of spins (⟨S²⟩ is 1.48, against 0.75 for a pure doublet), which makes B2GP-PLYP-D3(BJ) less sure.", "ωB97M-V": 1.45, "PBE0-D3(BJ)": 1.57, "r²SCAN-D4": 1.7, "B2GP-PLYP-D3(BJ)": 1.75, "CCSD(T)": 1.29}, {"member": "e⁻ + PtOCl → PtO⁻ + Cl", "note": "The methods disagree on the spin of PtOCl: the quartet is lower in ωB97M-V, by up to 0.03 eV. The relaxed PtOCl is taken as the doublet in every method. In ωB97M-V, PtOCl is a mixture of spins (⟨S²⟩ is 0.93, against 0.75 for a pure doublet), and no energy is corrected for that.", "ωB97M-V": 1.23, "PBE0-D3(BJ)": 1.3, "r²SCAN-D4": 1.44, "B2GP-PLYP-D3(BJ)": 1.01}, {"member": "e⁻ + BOCl → BO⁻ + Cl", "ωB97M-V": 2.6, "PBE0-D3(BJ)": 2.75, "r²SCAN-D4": 2.77, "B2GP-PLYP-D3(BJ)": 2.65, "CCSD(T)": 2.54}, {"member": "e⁻ + GaOCl → GaO⁻ + Cl", "PBE0-D3(BJ)": 1.23, "r²SCAN-D4": 1.25, "B2GP-PLYP-D3(BJ)": 1.14, "CCSD(T)": 1.09}, {"member": "e⁻ + InOCl → InO⁻ + Cl", "PBE0-D3(BJ)": 1.08, "r²SCAN-D4": 1.08, "B2GP-PLYP-D3(BJ)": 0.88, "CCSD(T)": 0.88}, {"member": "e⁻ + SiOCl → SiO⁻ + Cl", "ωB97M-V": 1.76, "PBE0-D3(BJ)": 1.82, "r²SCAN-D4": 1.93, "B2GP-PLYP-D3(BJ)": 1.77, "CCSD(T)": 1.68}, {"member": "e⁻ + GeOCl → GeO⁻ + Cl", "ωB97M-V": 1.17, "PBE0-D3(BJ)": 1.26, "r²SCAN-D4": 1.31, "CCSD(T)": 1.06}, {"member": "e⁻ + SnOCl → SnO⁻ + Cl", "ωB97M-V": 1.36, "PBE0-D3(BJ)": 1.37, "r²SCAN-D4": 1.32, "B2GP-PLYP-D3(BJ)": 1.07, "CCSD(T)": 1.06}, {"member": "e⁻ + PbOCl → PbO⁻ + Cl", "ωB97M-V": 1.25, "PBE0-D3(BJ)": 1.26, "r²SCAN-D4": 1.2, "B2GP-PLYP-D3(BJ)": 0.9, "CCSD(T)": 0.9}, {"member": "e⁻ + ClNO → NO⁻ + Cl", "ωB97M-V": 1.43, "PBE0-D3(BJ)": 1.47, "r²SCAN-D4": 1.61, "B2GP-PLYP-D3(BJ)": 1.41, "CCSD(T)": 1.52}, {"member": "e⁻ + POCl → PO⁻ + Cl", "ωB97M-V": 2.78, "PBE0-D3(BJ)": 2.55, "r²SCAN-D4": 2.53, "B2GP-PLYP-D3(BJ)": 2.6, "CCSD(T)": 2.63}, {"member": "e⁻ + AsOCl → AsO⁻ + Cl", "ωB97M-V": 2.16, "PBE0-D3(BJ)": 2.07, "r²SCAN-D4": 2.07, "B2GP-PLYP-D3(BJ)": 2.13, "CCSD(T)": 2.13}, {"member": "e⁻ + SbOCl → SbO⁻ + Cl", "ωB97M-V": 1.88, "PBE0-D3(BJ)": 1.83, "r²SCAN-D4": 1.84, "B2GP-PLYP-D3(BJ)": 1.93, "CCSD(T)": 1.91}, {"member": "e⁻ + BiOCl → BiO⁻ + Cl", "ωB97M-V": 1.59, "PBE0-D3(BJ)": 1.58, "r²SCAN-D4": 1.59, "B2GP-PLYP-D3(BJ)": 1.68, "CCSD(T)": 1.65}, {"member": "e⁻ + SOCl → SO⁻ + Cl", "ωB97M-V": 1.25, "PBE0-D3(BJ)": 1.38, "r²SCAN-D4": 1.47, "CCSD(T)": 1.17}, {"member": "e⁻ + SeOCl → SeO⁻ + Cl", "ωB97M-V": 0.85, "r²SCAN-D4": 1.07, "B2GP-PLYP-D3(BJ)": 0.84, "CCSD(T)": 0.81}, {"member": "e⁻ + TeOCl → TeO⁻ + Cl", "ωB97M-V": 0.81, "PBE0-D3(BJ)": 0.91}]}]}